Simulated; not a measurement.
{"title": "Ge₂H₅* → GeH₂* + GeH₃*, at neighbouring atoms of two dimers in one row (Si–Ge₂H₅ and Si–H) on Si(001)-2×1", "sort": "decomposition of an adsorbed fragment", "process": "epitaxy on Si from the vapour, or its doping, pretreatment or contamination", "equation": "Ge₂H₅* → GeH₂* + GeH₃*", "surface": "Si(001)-2×1: rows of dimers, eight to a cell. It is clean but for the reacting site. The site is neighbouring atoms of two dimers in one row (Si and Si), of which the first bears Ge₂H₅ and the second H. In the equation, * marks a group on the surface.", "series": [{"series": "decomposition of an adsorbed fragment, as the site changes (reaction: Ge₂H₅* → GeH₂* + GeH₃*; crystal: Si; face: (001)-2×1; cover of the other sites: none; other atom's group: H)", "what_changes": "the site", "here": "at neighbouring atoms of two dimers in one row (Si–Ge₂H₅ and Si–H)"}, {"series": "decomposition of an adsorbed fragment, as the reaction changes (crystal: Si; face: (001)-2×1; cover of the other sites: none; site: neighbouring atoms of two dimers in one row; other atom's group: H)", "what_changes": "the reaction", "here": "Ge₂H₅* → GeH₂* + GeH₃*, at neighbouring atoms of two dimers in one row (Si–Ge₂H₅ and Si–H)"}, {"series": "decomposition of an adsorbed fragment, as the crystal changes (reaction: Ge₂H₅* → GeH₂* + GeH₃*; face: (001)-2×1; cover of the other sites: none; site: neighbouring atoms of two dimers in one row; other atom's group: H)", "what_changes": "the crystal", "here": "Si, at neighbouring atoms of two dimers in one row (Si–Ge₂H₅ and Si–H)"}], "method": {"slab": "The slab has 7 atomic layers, and was built at the bulk's r²SCAN+rVV10 lattice constants. Its lowest two layers are held, as is the underside's ending of H. The top's reconstruction and cover were chosen, and weren't tested against others. For this record DFT relaxed all but the 64 held atoms of the slab's 152 (Ge₂Si₁₁₂H₃₈), in a periodic cell of 15.37 by 15.37 Å at 90° (2.36 nm²) that is 27.5 Å high.", "dft": "Plane-wave PAW DFT in our DFT code, with a cutoff of 510 eV (around which the plane waves fade out), the single k-point (0.25, 0.25), Gaussian smearing of 0.02 eV and a dipole correction. Structures were converged on r²SCAN+rVV10's own forces, to 0.03 eV/Å unless a doubt says otherwise, by our optimiser, in which a learned potential only chooses the next point. Each energy is then a single point with a search for lower electronic states, magnetic ones included. The values in HSE06-D3(BJ), rev-vdW-DF2 and RPBE are such single points on r²SCAN+rVV10's structures, and not those methods' own minima or saddles. RPBE has no dispersion term, so can put a state that dispersion binds, as it does a large adsorbed molecule, far too high.", "search": "Paths were searched with the potential PET-MAD (PET-MAD-S 1.6, learned from r²SCAN without spin), with D3(BJ) added. From 10 choices of reacting atoms it relaxed 98 poses with the bonds half made, tried to climb from 16 of them to saddles, and drove the bonds from 26 other starts, and found 4 paths, repeats included. The choices were of these sorts: the group's GeH₃ moves to a surface Si atom that is bonded to its site, and its Ge atom bonds to a surface Si atom that is bonded to its site; the group's GeH₃ moves to a surface Si atom that is bonded to its site, and its Ge atom bonds to a surface Si atom that is two bonds from its site; the group's GeH₃ moves to a surface Si atom that is bonded to its site, and its Ge atom bonds to a surface Si atom that is three or more bonds from its site; the group's GeH₃ moves to a surface Si atom that is two bonds from its site, and its Ge atom bonds to a surface Si atom that is bonded to its site; the group's GeH₃ moves to a surface Si atom that is two bonds from its site, and its Ge atom bonds to a surface Si atom that is three or more bonds from its site; the group's GeH₃ moves to a surface Si atom that is three or more bonds from its site, and its Ge atom bonds to a surface Si atom that is bonded to its site; the group's GeH₃ moves to a surface Si atom that is three or more bonds from its site, and its Ge atom bonds to a surface Si atom that is two bonds from its site; the group's GeH₃ moves to a surface Si atom that is three or more bonds from its site, and its Ge atom bonds to a surface Si atom that is three or more bonds from its site. One of the lowest paths was then tried in DFT. Each saddle has a negative curvature in DFT, and was followed down on both sides. A lower path, or another reaction altogether, may exist.", "zero_point_terms": "They are harmonic, from the vibrations of 13 atoms at and around the reacting bonds, with all the others held. Each is for r²SCAN+rVV10's own states, and needn't suit a method whose value is between others.", "warnings": "The optimiser's points go through the program's interface for dynamics, which can warn of a trajectory's energy whenever the search jumps to an unrelated structure. A real change of electronic state at a given structure shows against its single point, and is then listed as a doubt."}, "known_errors": ["This sort of step missed our check against measurements. Against a barrier that we estimated from the measured lifetime of SiH₃ on Si(001) and an assumed prefactor, with zero-point terms added and the lowest of our mechanisms, r²SCAN+rVV10 was 0.34 eV too low (36% of its size). On the same structures the error was 0.34 eV (37%) in HSE06-D3(BJ), 0.53 eV (56%) in rev-vdW-DF2, 0.40 eV (43%) in RPBE.", "In 94 random steps of this kind, a second search with two to four times the tries found a path more than 0.1 eV lower, or one with no barrier, in 6, where barriers averaged 1.0 eV. Six slower ones hadn't ended, and neither search can find a mechanism that wasn't among its routes.", "On our structures, mostly of non-metals, VASP's single points repeated 133 of r²SCAN+rVV10's barriers to 0.008 eV on average (1% of their mean size), and 159 reaction energies to 0.012 eV (1%). A finer k-mesh moved such values by under 0.01 eV on average (under 1%), and by 0.17 eV at most.", "Energies are electronic ones, extrapolated to no smearing, with no zero-point, thermal or entropy terms and no spin–orbit coupling. They hold for this slab and coverage, and the slab's size wasn't varied for this case."], "doubts": ["Some of these results are doubtful; see the notes after them."], "reacting_bonds": {"site_and_mechanism": "the group's GeH₃ moves to a surface Si atom that is bonded to its site, and its Ge atom bonds to a surface Si atom that is bonded to its site", "bonds_to_form": ["Ge147–Si12", "Ge146–Si12"], "bonds_to_break": ["Ge146–Ge147"], "bonds_free_to_break_or_stay": ["Si11–Si12"]}, "outcome": "One saddle was found on the path.", "values": [{"quantity": "barrier", "definition": "The energy of the saddle less that of the surface before the step. The path itself starts 0.39 eV above the latter, and no barrier between those two was calculated.", "eV": {"r²SCAN+rVV10": 0.76, "HSE06-D3(BJ)": 0.72, "rev-vdW-DF2": 0.54, "RPBE": 0.58}, "agreement": "The slab's 3 methods with dispersion span 0.22 eV, or 29% of r²SCAN+rVV10's value.", "zero_point_term_to_add_eV": {"r²SCAN+rVV10": 0.0}}, {"quantity": "reverse barrier", "definition": "The energy of the saddle less that of the path's end.", "eV": {"r²SCAN+rVV10": 0.69, "HSE06-D3(BJ)": 0.69, "rev-vdW-DF2": 0.4, "RPBE": 0.33}, "agreement": "The slab's 3 methods with dispersion span 0.29 eV, or 42% of r²SCAN+rVV10's value.", "zero_point_term_to_add_eV": {"r²SCAN+rVV10": -0.02}}, {"quantity": "reaction energy", "definition": "The energy of the path's end less that of the surface before the step. It's negative where the step releases energy. The product is the minimum in which this path ends, relaxed again from a start with unpaired spins, and may not be the lowest.", "eV": {"r²SCAN+rVV10": 0.08, "HSE06-D3(BJ)": 0.03, "rev-vdW-DF2": 0.14, "RPBE": 0.25}, "agreement": "The slab's 3 methods with dispersion agree on the sign, and span 0.11 eV. RPBE, without dispersion, has the same sign as r²SCAN+rVV10.", "zero_point_term_to_add_eV": {"r²SCAN+rVV10": 0.03}}, {"quantity": "reaction energy to the lowest product found", "definition": "The same equation's energy, to the lowest product of a separate search over sites and conformers, which a learned potential proposed and DFT relaxed. No path to that product was calculated. This case's series take this value. Its route or site, before it relaxed: the group's GeH₃ moves to a surface Si atom that is three or more bonds from its site, and its Ge atom bonds to a surface Si atom that is two bonds from its site. In it Si7 is bonded to Si23, Si8, Si19 and Ge146; Si8 is bonded to Si24, Si20, Ge147 and Si7; Ge146 is bonded to H151, H152, Si11 and Si7; Ge147 is bonded to H149, H148, H150 and Si8.", "eV": {"r²SCAN+rVV10": -0.85, "HSE06-D3(BJ)": -0.83, "rev-vdW-DF2": -0.76, "RPBE": -0.81}, "agreement": "The slab's 3 methods with dispersion agree on the sign, and span 0.09 eV, or 11% of r²SCAN+rVV10's value. RPBE, without dispersion, has the same sign as r²SCAN+rVV10."}], "rate_constants": {"about": "log₁₀ of rates in s⁻¹ over one saddle at one site, by harmonic transition-state theory. Each takes its method's energies, and r²SCAN+rVV10's quantum vibrations of the atoms that the zero-point terms cover, with those under 50 cm⁻¹ raised to that. The spread is that of the methods with dispersion. It isn't the whole error, since tunnelling, other paths, anharmonic motion and the other atoms' entropy are left out. None is given where a barrier is too low for the theory, or from a molecule that the method binds by under 3kT. They haven't been checked against measurements, and aren't rates of growth or etching.", "tables": [{"of": "From the surface before the step over the saddle.", "rates": [{"celsius": 400, "log10_per_second": {"r²SCAN+rVV10": 7.2, "HSE06-D3(BJ)": 7.5, "rev-vdW-DF2": 8.9, "RPBE": 8.6}, "spread_in_decades": 1.7}, {"celsius": 600, "log10_per_second": {"r²SCAN+rVV10": 8.6, "HSE06-D3(BJ)": 8.8, "rev-vdW-DF2": 9.8, "RPBE": 9.6}, "spread_in_decades": 1.2}, {"celsius": 800, "log10_per_second": {"r²SCAN+rVV10": 9.4, "HSE06-D3(BJ)": 9.6, "rev-vdW-DF2": 10.4, "RPBE": 10.3}, "spread_in_decades": 1.0}, {"celsius": 1000, "log10_per_second": {"r²SCAN+rVV10": 10.0, "HSE06-D3(BJ)": 10.1, "rev-vdW-DF2": 10.8, "RPBE": 10.7}, "spread_in_decades": 0.8}]}, {"of": "Backwards from the path's end over the saddle.", "rates": [{"celsius": 400, "log10_per_second": {"r²SCAN+rVV10": 8.0, "HSE06-D3(BJ)": 8.0, "rev-vdW-DF2": 10.1, "RPBE": 10.7}, "spread_in_decades": 2.1}, {"celsius": 600, "log10_per_second": {"r²SCAN+rVV10": 9.2, "HSE06-D3(BJ)": 9.2, "rev-vdW-DF2": 10.8, "RPBE": 11.3}, "spread_in_decades": 1.6}, {"celsius": 800, "log10_per_second": {"r²SCAN+rVV10": 9.9, "HSE06-D3(BJ)": 9.9, "rev-vdW-DF2": 11.3, "RPBE": 11.6}, "spread_in_decades": 1.4}, {"celsius": 1000, "log10_per_second": {"r²SCAN+rVV10": 10.4, "HSE06-D3(BJ)": 10.4, "rev-vdW-DF2": 11.6, "RPBE": 11.9}, "spread_in_decades": 1.2}]}]}, "notes": ["HSE06-D3(BJ)'s values are less sure, since the program warned of the surface before the step, the saddle and the path's end (dispersion reference change)."], "states": {"about": "All of these are r²SCAN+rVV10's, unless a key names another method. An atom's number is its place in the cell, and a bonded neighbour is any atom within about 1.3 times the sum of the covalent radii, which at a saddle can be a mere contact. Energies count from the surface before the step, with any arriving gas far away. An imaginary wavenumber is from DFT's curvature along a direction that the optimiser's model gave, so its size is a lower limit. Stiff vibrations are the harmonic ones above 1300 cm⁻¹, of the atoms around the reacting bonds alone. Bader's charges are left out where their basins were doubtful, and on a slab with covalent bonds between like atoms, where their signs can mislead. Löwdin's are on another scale, and are too positive by the electrons that their orbitals miss, as their mean shows. Atoms' moments are Hirshfeld's. A slab's gap and edges are those of the whole thin slab at its k-points, surface states and underside included, so they aren't the material's own. Those points omit Γ, so they can overstate even the slab's gap, and serve only to compare states. The dipole is the whole cell's, and is positive where its positive end is on top.", "in_order": [{"state": "the surface before the step", "is": "a minimum", "energy_eV": 0.0, "lengths_Å": {"Ge147–Si12": 6.25, "Ge146–Si12": 4.08, "Ge146–Ge147": 2.43, "Si11–Si12": 2.41}, "stiff_vibrations_per_cm": [1677, 2086, 2107, 2113, 2138], "bonded_neighbours_Å": {"Si11": "Si23 2.35, Si27 2.36, Si12 2.41, Ge146 2.38", "Si12": "Si28 2.35, Si24 2.35, Si11 2.41", "Ge146": "H151 1.53, H152 1.53, Si11 2.38, Ge147 2.43", "Ge147": "H149 1.53, H148 1.53, H150 1.62, Ge146 2.43"}, "loewdin_charges_e": {"Si11": 0.07, "Si12": 0.04, "Ge146": 0.17, "Ge147": 0.38, "mean of all atoms": 0.04}, "moments_muB": {"cell": 0.0, "Si16": 0.56, "Si12": -0.56}, "gap_eV": {"r²SCAN+rVV10": 0.72, "HSE06-D3(BJ)": 1.09}, "band_edges_from_the_vacuum_eV": {"r²SCAN+rVV10": {"highest_filled": -5.05, "lowest_empty": -4.32}, "HSE06-D3(BJ)": {"highest_filled": -5.2, "lowest_empty": -4.11}}, "dipole_e_Å": 0.07}, {"state": "the path's start", "is": "a minimum", "energy_eV": 0.39, "lengths_Å": {"Ge147–Si12": 3.72, "Ge146–Si12": 3.87, "Ge146–Ge147": 2.4, "Si11–Si12": 2.38}, "other_bonds_since_the_reactants": "Si10–H150 parted"}, {"state": "the saddle", "is": "a saddle", "energy_eV": 0.76, "lengths_Å": {"Ge147–Si12": 2.77, "Ge146–Si12": 2.86, "Ge146–Ge147": 2.62, "Si11–Si12": 2.36}, "angles_deg": {"Ge146–Ge147–Si12": 64, "Si11–Si12–Ge147": 108, "Ge147–Ge146–Si12": 61, "Si11–Si12–Ge146": 53}, "imaginary_wavenumber_per_cm": 79, "stiff_vibrations_per_cm": [2080, 2092, 2124, 2127, 2152], "bonded_neighbours_Å": {"Si11": "Si23 2.35, Si27 2.35, Si12 2.36, Ge146 2.36", "Si12": "Si28 2.34, Si24 2.35, Si11 2.36, Ge147 2.77, Ge146 2.86", "Ge146": "H151 1.53, H152 1.53, Si11 2.36, Si12 2.86, Ge147 2.62", "Ge147": "H149 1.52, H148 1.52, H150 1.53, Ge146 2.62, Si12 2.77"}, "loewdin_charges_e": {"Si11": 0.04, "Si12": 0.18, "Ge146": 0.26, "Ge147": 0.25, "mean of all atoms": 0.04}, "gap_eV": {"r²SCAN+rVV10": 0.52, "HSE06-D3(BJ)": 0.88}, "dipole_e_Å": 0.02, "other_bonds_since_the_reactants": "Si10–H150 parted"}, {"state": "the path's end", "is": "a minimum", "energy_eV": 0.08, "lengths_Å": {"Ge147–Si12": 2.4, "Ge146–Si12": 2.39, "Ge146–Ge147": 3.56, "Si11–Si12": 3.81}, "stiff_vibrations_per_cm": [2086, 2098, 2105, 2118, 2136], "bonded_neighbours_Å": {"Si11": "Si23 2.33, Si27 2.33, Ge146 2.34", "Si12": "Si28 2.36, Si24 2.36, Ge146 2.39, Ge147 2.40", "Ge146": "H152 1.53, H151 1.53, Si11 2.34, Si12 2.39", "Ge147": "H148 1.52, H149 1.53, H150 1.53, Si12 2.40"}, "loewdin_charges_e": {"Si11": 0.05, "Si12": 0.05, "Ge146": 0.14, "Ge147": 0.24, "mean of all atoms": 0.04}, "moments_muB": {"cell": 0.0, "Si16": -0.58, "Si11": 0.55}, "gap_eV": {"r²SCAN+rVV10": 0.6, "HSE06-D3(BJ)": 0.97}, "dipole_e_Å": -0.17, "other_bonds_since_the_reactants": "Si10–H150 parted"}]}, "structures": {"about": "Positions in Å of the reacting groups and the atoms that hold them, with the vacuum along +z. The slab is periodic in its plane, so two bonded atoms may be printed a cell apart. The minima and saddles are r²SCAN+rVV10's.", "the path's start": "Si11 8.37 7.69 14.95; Si12 10.72 7.72 14.54; Si23 7.76 5.78 13.73; Si24 11.44 5.66 13.77; Si27 7.78 9.65 13.78; Si28 11.47 9.76 13.81; Ge146 8.00 7.71 17.30; Ge147 10.14 8.42 18.15; H148 11.10 7.25 18.00; H149 10.63 9.58 17.26; H150 10.12 8.89 19.60; H151 6.86 8.66 17.66; H152 7.65 6.30 17.80", "the saddle": "Si11 8.44 7.70 14.83; Si12 10.78 7.71 14.59; Si23 7.78 5.73 13.74; Si24 11.42 5.61 13.75; Si27 7.80 9.70 13.76; Si28 11.42 9.80 13.76; Ge146 9.29 7.72 17.03; Ge147 11.91 7.69 17.12; H148 12.59 6.36 16.84; H149 12.73 8.89 16.68; H150 11.72 7.81 18.64; H151 9.12 9.00 17.84; H152 9.13 6.47 17.91", "the path's end": "Si11 7.64 7.71 15.07; Si12 11.45 7.67 15.19; Si23 7.72 5.79 13.75; Si24 11.46 5.73 13.85; Si27 7.72 9.63 13.75; Si28 11.48 9.58 13.82; Ge146 9.47 7.71 16.54; Ge147 13.00 7.68 17.01; H148 13.89 6.44 17.02; H149 13.87 8.94 17.01; H150 12.16 7.68 18.29; H151 9.51 8.97 17.40; H152 9.49 6.49 17.46"}, "notes_on_the_results": {"doubts": ["A further relaxation, which began with an unpaired electron on each lone dangling bond, lowered the path's end by 0.35 eV and the lowest product by 0.15 eV in r²SCAN+rVV10, and the values use that form. The way to it wasn't calculated, and any other state with two such bonds may be too high by about as much.", "The search met a form of the surface 0.39 eV below the one that it began from, and energies count from the lower. A state that doesn't share that form may be too high by about as much.", "The program warned of the lowest product in HSE06-D3(BJ) (dispersion reference change).", "By the path's start, Si10–H150 parted too. The equation doesn't show that, and the energies include it."]}, "run_times": ["relaxations with the learned potential PET-MAD and D3(BJ) (152 atoms): 78 s on 8 vCPUs (AMD EPYC).", "r²SCAN+rVV10 relaxation in our DFT code, with the learned potential PET-MAD choosing the steps, 23 runs (152 to 155 atoms): 66 to 707 s each on 16 vCPUs (AMD EPYC, Intel Xeon).", "r²SCAN+rVV10 single point in our DFT code, with a search for lower electronic states, 23 runs (152 atoms): 185 to 736 s each on 16 vCPUs (AMD EPYC, AMD EPYC 9755, Intel Xeon, Intel Xeon 6975P-C).", "search for the step's paths with the learned potential PET-MAD and D3(BJ) (152 atoms): 7,021 s on 16 vCPUs (AMD EPYC).", "r²SCAN+rVV10 search for saddles and their ends in our DFT code, with the learned potential PET-MAD choosing the steps (152 atoms): 842 s on 16 vCPUs (AMD EPYC).", "rev-vdW-DF2 single point in our DFT code, with a search for lower electronic states, 2 runs (152 atoms): 205 to 216 s each on 16 vCPUs (AMD EPYC).", "RPBE single point in our DFT code, with a search for lower electronic states, 2 runs (152 atoms): 147 to 192 s each on 16 vCPUs (AMD EPYC, Intel Xeon 6975P-C).", "HSE06-D3(BJ) single point in our DFT code, with a search for lower electronic states, 2 runs (152 atoms): 22 s each on one H100.", "rev-vdW-DF2 single points on 2 structures in our DFT code, with a search for lower electronic states (152 atoms): 311 s on 16 vCPUs (Intel Xeon).", "RPBE single points on 2 structures in our DFT code, with a search for lower electronic states (152 atoms): 595 s on 16 vCPUs (Intel Xeon).", "HSE06-D3(BJ) single points on 2 structures in our DFT code, with a search for lower electronic states (152 atoms): 2,664 s on 16 vCPUs (Intel Xeon).", "r²SCAN+rVV10 force constants by finite differences in our DFT code, 3 runs (152 atoms): 954 to 10,128 s each on 16 vCPUs (AMD EPYC, Intel Xeon).", "search for the lowest product with the learned potential PET-MAD and D3(BJ) (152 atoms): 703 s on 16 vCPUs (AMD EPYC)."]}